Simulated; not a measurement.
{"subject": "Diffusion of one Re adatom on Au(111)", "series": ["Adatoms on Au(111), in which the adatom changes", "Re adatoms on metals' close-packed faces, in which the substrate's metal changes"], "substrate": "The cell has Au₆₄ and one adatom, in 11.60 × 11.60 Å at 60°, and is 22.6 Å high. It was cut from the fcc crystal (a = 4.101 Å in r²SCAN+rVV10), with close-packed rows along x, and its lowest 32 atoms are held. The clean slab was relaxed in each semilocal method, also from one random shake, which found nothing lower by over 0.02 eV. No other reconstruction was tried, whatever the real face does.", "method": {"r²SCAN+rVV10": "Plane-wave PAW in the DFT code, with a cutoff of 450 eV (the middle of a smooth one), 3 × 3 k-points centred on Γ, Gaussian smearing of 0.15 eV extrapolated to zero, and a dipole correction. Spin is collinear, with a free moment. Each site and saddle is converged to 0.03 eV/Å on DFT's own forces, and each saddle's DFT curvature along its path is negative or nearly zero, unless a doubt says otherwise. Forces had an SCF tolerance of 1e-6 eV an atom, which is looser than the default. Each energy had the default, and the program's search for lower electronic states.", "PBEsol": "Converged in the same way at its own lattice constant (-0.4%), with a cutoff of 420 eV. Its points began at r²SCAN+rVV10's, and it had no search of its own for other sites or paths.", "RPBE": "Converged in the same way at its own lattice constant (+2.4%), with a cutoff of 420 eV. Its points began at r²SCAN+rVV10's, and it had no search of its own for other sites or paths.", "search": "The learned potential PET-MAD-S v1.6.0 and then PET-OMat-S v1.0.0, corrected to this case's 28 r²SCAN+rVV10 points, proposed the structures. From 6 unlike places it found 2 sites and traced 2 paths between sites, and 4 exchanges with one surface atom, of which DFT followed the lowest if it came within about 0.6 eV of the hops. Every energy here is DFT's, but which sites a saddle joins, and the stability of each point in other directions, rest on that corrected potential.", "left_out": "The energies have no zero-point or thermal part, and no spin–orbit coupling. The cell is neutral, and the surface has no defects but those named."}, "known_errors": ["Against 87 measured barriers on flat faces, mostly of metals, r²SCAN+rVV10's median error is 26% (0.08 eV), more often too high than too low, which misses our mark of 20%. Between cases that share an adatom or a substrate and differ by over 0.1 eV, it has the right order in 169 of 186 pairs, with a mean error of 47% of the mean difference. The measurements have errors too, and those of different laboratories sometimes differ severalfold. On the 67 that all three have, the median errors are 25% in r²SCAN+rVV10, 26% in PBEsol and 19% in RPBE.", "Against 26 measured adsorption energies of metal atoms, nearly all on metals, r²SCAN+rVV10's median error is 26% (0.53 eV; always guessing the measured median gives 15%), and it binds too strongly in 21. That misses our mark of 10%.", "A harder search from other starts, begun on another potential, was made for 24 random cases of this sort. It changed none of 31 barriers by over 0.03 eV, and 2 more had a value in only one of the searches. Rearranged structures are only met by chance, and it met one over 0.1 eV below the usual search's lowest in 1 of those cases. In one its lowest site was 1.6 eV (20%) higher.", "In 15 random cases on flat metals, two more layers with a finer k-mesh and more vacuum changed barriers by a mean of 0.01 eV (2% of their mean size) and at most 0.03 eV, and adsorption energies by a mean of 0.04 eV (1% or less of their mean size) and at most 0.14 eV. In 1 case the larger cell gave no barrier. In one more the two cells' lowest sites were unlike structures, 2.8 eV apart.", "In 11 random cases on flat metals, a wider cell changed barriers by a mean of 0.01 eV (3% of their mean size) and at most 0.07 eV, and adsorption energies by a mean of 0.04 eV (1% of their mean size) and at most 0.11 eV. In one more the two cells' lowest sites were unlike structures, 1.1 eV apart."], "meanings": "An adsorption energy is from the clean slab and the free atom, and is negative where the atom binds. A barrier for hopping is the highest saddle on the lowest route that was found from the adatom's lowest site to a copy of it, less that site's energy. A structure counts as rearranged, and not as a site, if an atom of the slab has left its place, or if the adatom lies over 2 Å below where it would touch the slab from above (by covalent radii). In an exchange the adatom takes a surface atom's place, and that atom becomes the adatom. Its barrier also counts from the lowest site.", "energies_eV": {"barrier for hopping, in the easiest direction": {"r²SCAN+rVV10": 0.123, "PBEsol": 0.108, "RPBE": 0.103}, "barrier for exchange with a surface atom": {"r²SCAN+rVV10": 0.472, "PBEsol": 0.48, "RPBE": 0.184}, "adsorption energy": {"r²SCAN+rVV10": -3.056, "PBEsol": -3.307, "RPBE": -2.234}, "energy after an exchange, from the adatom's lowest site": {"r²SCAN+rVV10": -1.505}}, "agreement_between_methods": ["The barrier for hopping spans 0.020 eV among these 3 methods, or 18% of their mean size.", "The adsorption energy spans 1.073 eV among these 3 methods, or 37% of their mean size.", "Of the easiest hop and exchange, the easiest hop is lower in r²SCAN+rVV10, PBEsol and RPBE.", "They agree on the sign of each energy that more than one of them gives."], "rates_per_second": {"about": "At 25, 100, 250 and 400 °C, for crossing one copy of that saddle from the site that its barrier counts from, by transition-state theory with no tunnelling or recrossing. Every method takes r²SCAN+rVV10's prefactors, which treat the adatom alone, on a held slab, as a quantum harmonic oscillator. The prefactors haven't been checked against measurements, and an error of 0.1 eV in a barrier changes a rate 49-fold at 25 °C and 5.6-fold at 400 °C.", "hopping, in the easiest direction": {"prefactor": "1.9e12, 1.9e12, 1.9e12, 1.9e12 (from vibrations of 2.4, 2.4 and 3.4 THz at the site, and 3.0 and 3.4 THz across the saddle)", "note": "The barrier is under 3 kT from 250 °C in r²SCAN+rVV10, PBEsol and RPBE. The motion is then no longer by separate hops, and the rate is only a scale.", "r²SCAN+rVV10": "1.6e10, 4.2e10, 1.3e11, 2.3e11", "PBEsol": "2.9e10, 6.7e10, 1.8e11, 3.0e11", "RPBE": "3.5e10, 7.9e10, 2.0e11, 3.3e11", "fastest_over_slowest": "2.2, 1.9, 1.6, 1.4"}, "exchange with a surface atom": {"prefactor": "1.9e12, 1.9e12, 1.9e12, 1.9e12 (assumed to be that for hopping in the easiest direction, so these rates may be tenfold off or more)", "r²SCAN+rVV10": "2.0e4, 8.2e5, 5.5e7, 5.7e8", "PBEsol": "1.5e4, 6.4e5, 4.6e7, 4.9e8", "RPBE": "1.5e9, 6.3e9, 3.3e10, 8.1e10", "fastest_over_slowest": "1.0e5, 9.9e3, 7.1e2, 1.6e2"}}, "routes_in_r²SCAN+rVV10": {"barrier for hopping, in the easiest direction": "Routes of this height span the whole plane. On the corrected potential one of them has 2 moves, of 1.7 and 1.7 Å, and advances by (1.4, 2.5) Å.", "barrier for exchange with a surface atom": "On the corrected potential the Au atom that is pushed out ends 3.0 Å from where the adatom was."}, "sites_and_saddles_in_r²SCAN+rVV10": {"lowest site": {"place": "an fcc hollow (above no atom of the second layer)", "nearest_neighbours_A": "3 Au at 2.61", "height_over_the_clean_slab's_outermost_atom_A": 1.86, "most_displaced_atom_of_the_slab": "Au, by 0.19 Å", "adatom's_Bader_charge_e": 0.53, "adatom's_Hirshfeld_moment_muB": 4.0, "cell's_moment_muB": 3.81, "change_in_the_work_function_eV": -0.45, "atoms_around_the_adatom_A": "Re 0.00 0.00 0.00; Au 1.61 -0.93 -1.83; Au -1.61 -0.93 -1.83; Au 0.00 1.86 -1.83; Au -2.91 1.68 -1.86; Au 2.91 1.68 -1.86; Au 0.00 -3.36 -1.86"}, "saddle of the hop": {"energy_over_the_lowest_site_eV": 0.123, "place": "a bridge", "nearest_neighbours_A": "2 Au at 2.57, 1 Au at 2.86, 1 Au at 2.99", "height_over_the_clean_slab's_outermost_atom_A": 1.84, "most_displaced_atom_of_the_slab": "Au, by 0.28 Å", "adatom's_Bader_charge_e": 0.54, "adatom's_Hirshfeld_moment_muB": 4.1, "cell's_moment_muB": 3.92, "change_in_the_work_function_eV": -0.43, "adatom's_rough_share_of_the_motion_along_the_path": 0.87, "atoms_around_the_adatom_A": "Re 0.00 0.00 0.00; Au 0.94 1.45 -1.91; Au -0.79 -1.54 -1.91; Au -2.02 1.16 -1.67; Au 2.13 -1.23 -1.69; Au -0.64 0.37 -4.19; Au -0.68 3.79 -1.84; Au -3.62 -1.31 -1.84"}, "saddle of the exchange": {"energy_over_the_lowest_site_eV": 0.472, "nearest_neighbours_A": "1 Au at 2.49, 2 Au at 2.56", "height_over_the_clean_slab's_outermost_atom_A": 1.53, "most_displaced_atom_of_the_slab": "Au, by 1.92 Å, with its neighbours 1 Re at 2.49, 2 Au at 2.66 Å", "adatom's_Bader_charge_e": 0.67, "adatom's_Hirshfeld_moment_muB": 3.6, "cell's_moment_muB": 3.73, "change_in_the_work_function_eV": -0.22, "adatom's_rough_share_of_the_motion_along_the_path": 0.47, "atoms_around_the_adatom_A": "Re 0.00 0.00 0.00; Au -2.16 -1.24 0.02; Au 0.25 2.02 -1.55; Au 1.87 -0.81 -1.55; Au -2.59 1.72 -1.47; Au 0.21 -3.13 -1.48; Au 3.17 1.82 -1.55; Au -1.17 0.95 -3.86; Au 0.24 -1.50 -3.86"}, "end of the exchange": {"energy_over_the_lowest_site_eV": -1.505, "nearest_neighbours_A": "1 Au at 2.57, 2 Au at 2.75, 1 Au at 2.78, 2 Au at 2.79, 2 Au at 2.84, 2 Au at 3.03", "height_over_the_clean_slab's_outermost_atom_A": -0.19, "most_displaced_atom_of_the_slab": "Au, by 2.36 Å, with its neighbours 1 Re at 2.57, 2 Au at 2.77 Å", "place": "in the place of the atom that it pushed out", "adatom's_Bader_charge_e": 0.77, "adatom's_Hirshfeld_moment_muB": 2.06, "cell's_moment_muB": 2.32, "change_in_the_work_function_eV": -0.18, "atoms_around_the_adatom_A": "Re 0.00 0.00 0.00; Au -1.19 -0.69 2.17; Au -0.07 1.64 -2.21; Au 1.39 -0.88 -2.21; Au -1.52 -0.88 -2.16; Au 1.36 2.42 0.24; Au 2.78 -0.04 0.24; Au -1.50 2.40 0.23; Au 1.33 -2.50 0.23; Au -3.03 -0.02 0.20; Au -1.53 -2.61 0.20; Au 2.84 1.64 -2.19; Au -2.99 1.63 -2.19; Au -0.08 -3.40 -2.19"}, "other site 1": {"energy_over_the_lowest_site_eV": 0.045, "place": "an hcp hollow (above an atom of the second layer)", "nearest_neighbours_A": "3 Au at 2.62", "height_over_the_clean_slab's_outermost_atom_A": 1.88, "most_displaced_atom_of_the_slab": "Au, by 0.18 Å", "adatom's_Bader_charge_e": 0.53, "adatom's_Hirshfeld_moment_muB": 4.09, "cell's_moment_muB": 3.91, "change_in_the_work_function_eV": -0.44, "atoms_around_the_adatom_A": "Re 0.00 0.00 0.00; Au 1.60 0.92 -1.85; Au -1.60 0.92 -1.85; Au 0.00 -1.85 -1.85; Au 0.00 3.36 -1.87; Au 2.91 -1.68 -1.87; Au -2.91 -1.68 -1.87"}}, "clean_surface": {"work_function_eV": {"r²SCAN+rVV10": 5.18, "PBEsol": 5.23, "RPBE": 4.95}, "top_layer's_d_band_centre_from_the_Fermi_level_eV": {"r²SCAN+rVV10": {"Au": -3.71}}}, "free_atom": {"moment_muB": {"r²SCAN+rVV10": 5.0, "PBEsol": 5.0, "RPBE": 5.0}}, "run_times": ["r²SCAN+rVV10 relaxation of a bulk metal in the DFT code (1 atoms): 8 s on 8 vCPUs (AMD EPYC).", "r²SCAN+rVV10 relaxation of a clean slab (64 atoms): 400 s on 16 vCPUs (AMD EPYC).", "search for sites and paths on the learned potential PET-MAD-S v1.6.0 (65 atoms): 258 s on 8 vCPUs (Intel Xeon).", "r²SCAN+rVV10 single points that steer the search in the DFT code, 9 runs (65 atoms): 13 to 18 s each on one H100.", "search for sites and paths on the learned potential PET-OMat-S v1.0.0, corrected to the DFT points so far, 4 runs (65 atoms): 135 to 170 s each on 8 vCPUs (AMD EPYC, Intel Xeon).", "r²SCAN+rVV10 points that settle a minimum, and its search for lower states, in the DFT code, 3 runs (65 atoms): 31 to 34 s each on one H100.", "r²SCAN+rVV10 points that settle a saddle, and its search for lower states, in the DFT code, 3 runs (65 atoms): 35 to 38 s each on one H100.", "r²SCAN+rVV10 single point of a clean slab, with the search for lower states, in the DFT code (64 atoms): 299 s on 16 vCPUs (AMD EPYC).", "r²SCAN+rVV10 states of a free atom in the DFT code (1 atoms): 34 s on 8 vCPUs (AMD EPYC).", "r²SCAN+rVV10 single points for the adatom's vibrations in the DFT code, 2 runs (65 atoms): 32 to 40 s each on one H100.", "PBEsol relaxation of a bulk metal in the DFT code (1 atoms): 7 s on 8 vCPUs (AMD EPYC).", "PBEsol relaxation of a clean slab, 2 runs (64 atoms): 18 to 185 s each on 16 vCPUs (AMD EPYC).", "PBEsol single point of a clean slab, with the search for lower states, in the DFT code (64 atoms): 193 s on 16 vCPUs (AMD EPYC).", "PBEsol states of a free atom in the DFT code (1 atoms): 11 s on 8 vCPUs (AMD EPYC).", "PBEsol points that settle a minimum, and its search for lower states, in the DFT code, 2 runs (65 atoms): 32 to 60 s each on one H100.", "PBEsol points that settle a saddle, and its search for lower states, in the DFT code, 2 runs (65 atoms): 33 to 34 s each on one H100.", "RPBE relaxation of a bulk metal in the DFT code (1 atoms): 7 s on 8 vCPUs (AMD EPYC).", "RPBE relaxation of a clean slab, 2 runs (64 atoms): 19 to 195 s each on 16 vCPUs (AMD EPYC).", "RPBE single point of a clean slab, with the search for lower states, in the DFT code (64 atoms): 187 s on 16 vCPUs (AMD EPYC).", "RPBE states of a free atom in the DFT code (1 atoms): 10 s on 8 vCPUs (AMD EPYC).", "RPBE points that settle a minimum, and its search for lower states, in the DFT code, 2 runs (65 atoms): 27 to 60 s each on one H100.", "RPBE points that settle a saddle, and its search for lower states, in the DFT code, 2 runs (65 atoms): 33 to 35 s each on one H100."]}